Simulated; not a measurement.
{"formula": "Hf3Fe7Co2", "space_group": "R-3m", "property": "magnetic ground state among collinear orders", "method": {"name": "r²SCAN", "program": "dft", "known_error": "On metals of V to Ni other than oxides and halides in our tests, it told rightly whether a magnet has a net moment or is an antiferromagnet in 82 of 96, made strong magnets' net moments 14% too large on average, and gave moments to 13 of 22 that have no magnetic order. Its competing phases and elements may have used any of our builds. Put on one zero, their energies agreed within 0.13 meV per atom in nine of ten, but about one magnetic run in fifty ended in another state."}, "notes": ["The moments are spins alone, and a site's is that within a sphere whose radius is about 0.4 of its atom's shortest bond.", "A label such as Hf1 counts that element's sites, in the structure's order.", "The values with spin–orbit coupling rest on a further run, with no atom moved and the spins started along c. All the others leave it out.", "Moments that are too large can reverse the polarisation's sign, as they do in iron.", "r²SCAN puts the magnetic metals Cr, Fe and Co too low in energy beside many of their compounds, so one that has been made can seem unstable, most of all where that element is among its competing phases.", "In our tests r²SCAN made most magnetic metals' net moments too large, a few by over half. A weak moment can be several times too large, and even a large one may not be real."], "caution": "Some of these results are doubtful; see the notes after them.", "structure": {"cell": {"a": 4.9, "c": 23.903}, "sites": [["Hf", "3a", 0, 0, 0], ["Hf", "6c", 0, 0, 0.1421], ["Fe", "3b", 0, 0, 0.5], ["Fe", "18h", 0.1654, 0.8346, 0.2501], ["Co", "6c", 0, 0, 0.3332]], "relaxed_in": "r²SCAN", "starting_structure": "a calculated one from the Alexandria database"}, "values": {"magnetic_order": "ferrimagnetic", "kind_of_order_is_decided_in_this_method": true, "net_moment_μB_per_formula_unit": 17.16, "magnetisation_T": 1.21, "site_moments_μB": {"Hf1": -0.44, "Hf2": -0.54, "Fe1": 2.38, "Fe2": 2.54, "Co": 1.74}, "spin_polarisation_at_fermi_level_percent": -39, "with_spin_orbit": {"sizes_of_spin_moments_μB": {"Hf": {"from": 0.43, "to": 0.53}, "Fe": {"from": 2.38, "to": 2.54}, "Co": 1.74}, "net_spin_moment_μB_per_formula_unit": 17.29}, "without_it_on_the_same_k_points": {"sizes_of_spin_moments_μB": {"Hf": 0.5, "Fe": {"from": 2.38, "to": 2.54}, "Co": 1.74}, "net_spin_moment_μB_per_formula_unit": 17.25}, "list_of_orders": [{"order": "parallel spins on Fe1, Fe2 and Co with Hf2 opposed", "energy_meV_per_magnetic_atom": 0}, {"order": "spins opposed in none of the Fe2–Fe2 pairs at 2.43 Å, none of the Co–Fe2 pairs at 2.43 Å, none of the Fe1–Fe2 pairs at 2.45 Å and all of the Co–Fe2 pairs at 2.45 Å (1.1 μB on Co)", "energy_meV_per_magnetic_atom": 68}, {"order": "spins opposed in 2/3 of the Fe2–Fe2 pairs at 2.43 Å, 1/3 of the Co–Fe2 pairs at 2.43 Å, none of the Fe1–Fe2 pairs at 2.45 Å and none of the Co–Fe2 pairs at 2.45 Å", "energy_meV_per_magnetic_atom": 130}]}, "ground_state": {"method": "r²SCAN", "program": "dft", "energy_above_hull_meV_per_atom": 81}, "notes_on_the_results": {"notes": ["By their coarse meshes of k-points, the list's energies can be several meV off.", "The polarisation is averaged over about 0.1 eV, and is negative since it favours the minority spin.", "This is the lowest state found from 19 collinear starts. The list's distances and energies, per Fe or Co atom, are from rougher runs with fewer k-points, on the structure relaxed from parallel spins. With the two compared states relaxed and with the full k-points, the best other state whose large spins aren't parallel lies 62 meV per Fe or Co atom higher. The list leaves out further states, from +150 up."]}}